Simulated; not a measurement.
{"formula": "Fe2Pd6Sb", "space_group": "Fmmm", "property": "orbital make-up of the electronic states", "method": {"name": "r²SCAN, with Löwdin's projections of the states", "program": "our DFT code", "known_error": "In our tests on 61 crystals, our DFT code and VASP agreed within 0.05 eV on a centre and 1 point on a share nine times in ten, but another choice of orbitals often changes a share by 10 to 60% of itself, and typically moves a centre by 0.1 eV, or by 0.3 for an early metal's d and 0.7 for a metal's p."}, "notes": ["Our DFT code projects the states on free atoms' orbitals, made orthogonal by Löwdin's method, and our own script averages over energy, so counts and shares are approximate.", "A shell's centre is the mean energy of the middle 80% of its filled states, over all its element's atoms, and its marks are the means around their 10% and 90% points. Its count includes its share of the bonds, so a formally empty shell has one too.", "Energies are from the Fermi level, and states are counted down to −12 eV, or −17 for Sb 5s and Sb 5p. A shell may have gaps between its marks, so its centre is a mean and needn't be a level. Weight in a distant band can pull a mark far out, and the centre too.", "Densities of states are of both spins, and are converged to about 5%, except beside narrow peaks and in dips. Those at the Fermi level are averaged over about 0.1 eV, so beside a steep edge they take in its tail.", "The rest of the states lies in shells that aren't named, such as most elements' outer s, or in no orbital, as between the atoms. Most metals' empty p shells aren't projected on, so their neighbours' counts and shares take in part of that weight.", "These states are calculated without spin–orbit coupling, which would split Sb 5p.", "The remaining notes are on the crystal's structure and ground state.", "r²SCAN puts the magnetic metals Cr, Fe and Co too low in energy beside many of their compounds, so one that has been made can seem unstable, most of all where that element is among its competing phases.", "r²SCAN can give a metal moments that are too large, or that the real one lacks, and can choose the wrong order."], "caution": "The crystal's structure or ground state is in some doubt; see the notes after the results.", "structure": {"cell": {"a": 4.493, "b": 8.994, "c": 13.531}, "sites": [["Fe", "8i", 0, 0, 0.331], ["Pd", "8h", 0, 0.3422, 0], ["Pd", "16m", 0, 0.1554, 0.1717], ["Sb", "4a", 0, 0, 0]], "relaxed_in": "r²SCAN", "starting_structure": "a calculated one from the Alexandria database"}, "values": {"filled_shells": {"Fe 3d": {"electrons_per_atom": 6.4, "centre_eV": -3.91, "lower_mark_eV": -5.4, "upper_mark_eV": -1.2}, "Pd 4d": {"electrons_per_atom": 9.4, "centre_eV": -3.04, "lower_mark_eV": -5.1, "upper_mark_eV": -1.3}, "Sb 5s": {"electrons_per_atom": 1.5, "centre_eV": -10.59, "lower_mark_eV": -11.6, "upper_mark_eV": -3.1}, "Sb 5p": {"electrons_per_atom": 3.4, "centre_eV": -4.72, "lower_mark_eV": -6.7, "upper_mark_eV": -0.8}}, "states_at_the_fermi_level_per_eV_per_atom": 0.39, "mean_states_per_eV_per_atom_in_ranges_from_the_fermi_level": {"−1.5 to 0 eV": 0.93, "−0.3 to 0 eV": 0.43, "0 to 0.3 eV": 0.42, "0 to 1.5 eV": 0.72}, "shares_at_the_fermi_level_percent": {"Pd 4d": 33, "Fe 3d": 30, "Sb 5p": 9, "Sb 5s": 2, "the rest": 26}, "states_at_the_fermi_level_per_eV_per_atom_of_its_element": {"Fe 3d": 0.53, "Pd 4d": 0.19, "Sb 5s": 0.064, "Sb 5p": 0.31}}, "ground_state": {"method": "r²SCAN", "program": "our DFT code", "energy_above_hull_meV_per_atom": 47, "magnetic_order": "antiferromagnetic"}, "notes_on_the_results": {"notes": ["Within 1.5 eV of the Fermi level the density of states, per eV and atom and averaged over about 0.1 eV, is highest (2.12) at −1.40 eV. Within 1.5 eV of the Fermi level it is lowest (0.38) at +0.10 eV.", "The remaining notes are on the crystal's structure and ground state.", "The crystal's relaxation moved far from the starting structure."]}, "run_times": {"this_property": ["Our DFT code, r²SCAN single point with density of states (18 atoms, 243 k-points, 1,280-point k-mesh for the density of states, spin-polarised): 87 s on 16 vCPUs (AMD EPYC)."]}}